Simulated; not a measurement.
{"formula": "MgZn2(AsO4)2", "space_group": "P2_1/c", "property": "point defect", "of": {"defect": "Dy on Zn's site"}, "method": {"name": "r²SCAN supercell at one k-point, searched from several starting structures in PBEsol, corrected for its size, and set against HSE06's band edges, with the 4f electrons of Dy held in the core, as many as Dy³⁺ has", "program": "VASP 6.6.1, with our DFT code for the band edges and the permittivity, and pydefect 0.10.1 for the correction", "known_error": "This sort of defect wasn't checked systematically, but donors' levels deeper than 0.1 eV were 0.4 eV from measured ones on average, and anion vacancies' 0.6 eV; any level at which the 4f shell of Dy gains or loses an electron is missing, and so is any charge that needs one; formation energies were 0.5 eV off for Schottky and Frenkel pairs, nearly all in halides, and a like calculation of neutral oxygen vacancies was 0.8 eV off."}, "notes": ["Charges from +1 to −1 were calculated, in a supercell of 78 atoms whose images lie 9.9 Å apart. There, at one mean-value k-point, away from Γ, VASP relaxed eleven defect structures with PBEsol, and then, with r²SCAN, the best at each charge that the defect held. A relaxation stops, often at its first step in the second functional, once it is predicted to gain under 4 meV more in the first or 8 meV in the second, and that gain is counted. One that runs out of steps may have up to 50 meV left. The size correction (after Kumagai and Oba) uses a static permittivity of 6.4 to 8.3 by axis.", "The 4f electrons of Dy are held in the core, so any band edge, level or trapping that they would bring is left out.", "The remaining notes are on the crystal's structure and ground state.", "The gap in r²SCAN is typically 20 to 30% too narrow, by our tests."], "caution": "Some of these results are doubtful; see the notes after them.", "values": {"host_band_gap_eV": 4.89, "stable_charges": null, "transition_levels": [{"charges": "+1/0", "above_valence_band_eV": null, "below_conduction_band_eV": null}, {"charges": "0/-1", "above_valence_band_eV": null, "below_conduction_band_eV": null}], "formation_energy_with_fermi_level_at_valence_band_top_eV": {"+1": -1.29, "0": null, "-1": 7.45}, "formation_energy_with_fermi_level_in_mid_gap_eV": 1.15, "growth_for_these_energies": {"favours_the_defect": "most", "chemical_potentials_from_elements_at_0_K_eV": {"Dy": -8.26, "Zn": -1.6}, "in_equilibrium_with": ["solid Mg₃(AsO₄)₂ from the Materials Project", "solid ZnO from the Materials Project", "solid DyAsO₄ from the Materials Project", "solid Zn₃As₂O₆ from the Materials Project"]}, "unpaired_electrons_outside_4f_shells": {"+1": 0, "0": 1, "-1": 0}}, "structure": {"cell": {"a": 5.296, "b": 8.401, "c": 8.871, "beta": 119.76}, "sites": [["Mg", "2a", 0, 0, 0], ["Zn", "4e", 0.0175, 0.1388, 0.6127], ["As", "4e", 0.3536, 0.6939, 0.3062], ["O", "4e", 0.1762, 0.6278, 0.7436], ["O", "4e", 0.2132, 0.5668, 0.1357], ["O", "4e", 0.2753, 0.6365, 0.4595], ["O", "4e", 0.2847, 0.1982, 0.1155]], "relaxed_in": "r²SCAN", "starting_structure": "a calculated one from the Materials Project"}, "ground_state": {"method": "r²SCAN", "program": "our DFT code", "energy_above_hull_meV_per_atom": 0, "magnetic_order": "none"}, "notes_on_the_results": {"notes": ["Aligned by the mean electrostatic potential, HSE06's valence-band top lies 0.90 eV below r²SCAN's, and its conduction-band bottom 0.44 eV above r²SCAN's, whose gap is 3.55 eV with the supercell's settings. Unless it is said below, a deep level stays put while those edges move, so its depth changes by that edge's shift.", "The charges' crossing (+1/−1) lies 4.37 eV above the valence-band top.", "At a charge of +1, it has 6 O at 2.16 to 2.44 Å, where Zn had 5 O at 1.96 to 2.32 Å, and lies 0.5 Å off the site. At a charge of −1, it has 7 O at 2.14 to 2.54 Å, where Zn had 5 O at 1.96 to 2.32 Å (of which 1 O is now 2.85 Å away), and lies 1.1 Å off the site, and one O atom has moved 1.0 Å towards the defect's site. At a charge of 0 the defect has the localised electron. 29% of its orbital is on one As, with 58% in all on three O nearby. The As's 4 bonds to O, of 1.68 to 1.72 Å, lengthen by between 0.07 and 0.14 Å. The As moves 0.30 Å relative to those neighbours.", "The following capture's numbers are only for information, and aren't settled, since the energy of one of its two charges isn't. At a charge of 0 the defect can capture a hole from the valence-band top, which frees 3.98 eV. The atoms then move, by 5.0 amu^½ Å in mass-weighted distance, and give 2.19 eV to phonons, so the emission peaks at 1.79 eV. Of that relaxation, 0.33 eV is the correction for the cell's size, mostly for the ions' polarisation beyond it. The motion and its forces are only those within the cell. By the forces that set off that motion, the phonons' mean energy is 54 meV, and so the Huang–Rhys factor is 41. That makes the band 0.81 eV wide at half its height in the cold, and 0.92 eV at 300 K. The two states' parabolas cross 0.36 eV up, which is the classical barrier to capture without light. Any error in HSE06's gap passes into these energies.", "At a charge of 0 the electron is loosely trapped. In our tests such ones came out up to 1.1 eV deeper than in HSE06, so that charge's energy and levels aren't settled.", "These numbers aren't settled, and are only for information. The charges that came out stable are +1, 0 and −1. With the Fermi level at the valence-band top, the formation energy came out at 2.69 eV at a charge of 0. A localised carrier's energy is from an orbital of the distorted cell without it, and moves with its band edge from r²SCAN to HSE06. Counted from the valence-band top, the runs put the level (+1/0) at 3.98 eV and the level (0/−1) at 4.76 eV.", "O₂ is taken as no richer than at 1000 K and 1 bar, and all else is at 0 K. With the Fermi level less than 1.29 eV above the valence-band top its energy is below zero, so it would form until it had pushed the Fermi level back.", "Only the nearest neighbours are listed, so longer bonds may be left out. HSE06 often makes so wide a gap too narrow, by a few tenths of an eV or, in the widest, by over 2 eV, so levels may lie further from one edge or both than is given, and one just inside the true gap may be missed. The edges' error also passes into the formation energies of charged states, and of those with a shallow or localised carrier."]}, "run_times": {"this_property": ["Our DFT code, r²SCAN single point (26 atoms, 36 k-points): 28 s on 4 vCPUs (Intel Xeon).", "Our DFT code, HSE06 single point with band energies (26 atoms, 20 k-points, bands at 4 k-points): 2.4 min on 16 vCPUs (Intel Xeon).", "Our DFT code, r²SCAN single point with band energies (26 atoms, 60 k-points, bands at 4 k-points): 6 s on 16 vCPUs (AMD EPYC).", "Our DFT code, r²SCAN DFPT Γ-point phonons, permittivity and Born charges with their ground state (26 atoms, 36 k-points, further k-points of its own for the field's response): 1.9 min on 16 vCPUs (Intel Xeon).", "pydefect, finite-size charge corrections, 18 runs: 2 to 3 s each on 4 vCPUs (AMD EPYC), summing to 49 s.", "Its runs, timed or not, include those on the perfect crystal, and any on an element, but not those behind its hull of competing phases."]}}